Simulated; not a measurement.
{"formula": "WTe2", "space_group": "P-6m2", "property": "Seebeck coefficient against doping and temperature", "of": {"carriers": "electrons"}, "method": {"name": "Boltzmann equation at a constant relaxation time, on HSE06's bands with spin–orbit coupling, as our own script fitted them to its levels and r²SCAN's", "program": "The DFT code and BoltzTraP2 26.3.1", "known_error": "In our tests on 16 doped crystals with gaps under 1 eV in r²SCAN, it missed 66 measured coefficients by 20 μV/K in the median, and nine in ten by under 70. Our checks add no k-points between the lines that a note describes, so a value can occasionally be off by several times what they show, above all where many bands cross near an edge, as in a supercell."}, "notes": ["Each mass is that of one parabolic band with as many electrons and the same conductivity or Seebeck coefficient. Those are of the electrons alone, and count the undoped crystal's own among them.", "The values without an axis are for grains of all orientations side by side.", "While one sign of carrier conducts, the coefficient depends on how the relaxation time changes with energy, and not on its length. The second set of values has scattering in proportion to the density of states, which in doped crystals missed measurements by more, nearly always falling short, and sometimes had the wrong sign.", "The highest power factor is sought among the dopings of 10¹⁷ to 10²¹ per cm³ that give the coefficient the carriers' own sign, and leave the Fermi level within 0.5 eV of the gap.", "Doping only moves the Fermi level in the static crystal's bands, which is crude at 10²¹ per cm³. Phonon drag and polarons are left out, and whether the crystal can be so doped or so heated isn't calculated.", "The remaining notes are on the crystal's structure and ground state.", "Without spin–orbit coupling, a narrow gap in r²SCAN+rVV10 of a compound of Sb, Te, Hg or Tl can be too wide as well as too narrow.", "With spin–orbit coupling a gap in r²SCAN+rVV10 is usually too narrow, so it needn't be nearer the real one than the gap without."], "caution": "Some of these results are doubtful; see the notes after them.", "structure": {"cell": {"a": 3.538, "c": 22.061}, "sites": [["W", "1a", 0, 0, 0], ["W", "2h", "1/3", "2/3", 0.3222], ["Te", "2g", 0, 0, 0.2406], ["Te", "2g", 0, 0, 0.4038], ["Te", "2h", "1/3", "2/3", 0.0816]], "relaxed_in": "r²SCAN+rVV10", "starting_structure": "a calculated one from the Alexandria database"}, "values": {"net_doping_per_cm3": [1e+18, 1e+19, 1e+20, 1e+21], "seebeck_coefficient_microvolt_per_K": {"300 K": [-537, -343, -176, -62], "600 K": [-661, -464, -273, -108], "900 K": [-582, -518, -324, -141]}, "seebeck_coefficient_with_scattering_by_density_of_states_microvolt_per_K": {"300 K": [-426, -236, -83, -42], "600 K": [-564, -368, -187, -67], "900 K": [-301, -436, -250, -92]}, "seebeck_coefficient_by_axis_microvolt_per_K": {"a": {"300 K": [-539, -345, -180, -62], "600 K": [-664, -466, -275, -108], "900 K": [-569, -518, -324, -140]}, "c": {"300 K": [-522, -327, -155, -59], "600 K": [-641, -443, -254, -109], "900 K": [-689, -513, -319, -152]}}, "conductivity_over_relaxation_time_1e18_per_ohm_m_s": {"300 K": [0.074, 0.73, 6.3, 48], "600 K": [0.056, 0.56, 5.3, 45], "900 K": [0.058, 0.48, 4.7, 41]}, "conductivity_over_relaxation_time_by_axis_1e18_per_ohm_m_s": {"a": {"300 K": [0.096, 0.94, 8.3, 65], "600 K": [0.074, 0.73, 7.1, 61], "900 K": [0.078, 0.64, 6.2, 55]}, "c": {"300 K": [0.031, 0.31, 2.5, 14], "600 K": [0.02, 0.2, 1.8, 13], "900 K": [0.018, 0.16, 1.5, 13]}}, "undoped_seebeck_coefficient_microvolt_per_K": {"600 K": -80, "900 K": -88}, "undoped_seebeck_coefficient_with_scattering_by_density_of_states_microvolt_per_K": {"600 K": 420, "900 K": 304}, "undoped_seebeck_coefficient_by_axis_microvolt_per_K": {"a": {"600 K": -22, "900 K": -48}, "c": {"600 K": -883, "900 K": -683}}, "undoped_conductivity_over_relaxation_time_1e18_per_ohm_m_s": {"600 K": 0.00077, "900 K": 0.032}, "undoped_conductivity_over_relaxation_time_by_axis_1e18_per_ohm_m_s": {"a": {"600 K": 0.0011, "900 K": 0.045}, "c": {"600 K": 0.00016, "900 K": 0.0061}}, "undoped_carriers_of_each_sign_per_cm3": {"600 K": 7100000000000000.0, "900 K": 3.5e+17}, "fermi_level_above_the_conduction_band_bottom_eV": {"300 K": [-0.09, -0.03, 0.05, 0.18], "600 K": [-0.25, -0.13, -0.01, 0.17], "900 K": [-0.44, -0.27, -0.08, 0.14]}, "conductivity_mass_in_electron_masses": {"300 K": [0.38, 0.39, 0.44, 0.59], "600 K": [0.5, 0.51, 0.53, 0.63], "900 K": [0.59, 0.59, 0.6, 0.69]}, "seebeck_mass_in_electron_masses": {"300 K": [1.4, 1.4, 1.7, 2.1], "600 K": [1.8, 1.8, 1.9, 2.0], "900 K": [1.9, 1.9, 1.9, 1.9]}, "highest_power_factor_over_relaxation_time_1e10_W_per_m_K2_s": {"300 K": 24, "600 K": 58, "900 K": 83}, "doping_at_that_power_factor_per_cm3": {"300 K": 4e+20, "600 K": 5e+20, "900 K": 7e+20}, "seebeck_coefficient_at_that_power_factor_microvolt_per_K": {"300 K": -106, "600 K": -152, "900 K": -167}, "gap_of_these_bands_eV": 0.97}, "ground_state": {"method": "r²SCAN+rVV10", "program": "dft", "energy_above_hull_meV_per_atom": 42, "magnetic_order": "none"}, "notes_on_the_results": {"notes": ["The bands are r²SCAN's, corrected by a fit to HSE06's own levels at 35 k-points. Near the edges the fit misses a point that is left out of it by about 7 meV, on average.", "The bands have a gap of 0.97 eV. HSE06 was made self-consistent on a thin k-mesh, which can widen a narrow gap by about 0.05 eV.", "The sums count the calculated bands' states within 1.2 eV of the band edges, with BoltzTraP2's limit on the Fermi function's argument (fd._FD_XMAX) set to 60. For the second set, our script finds the mean squared velocity at each energy in bins of 0.005 meV, on up to eight randomly shifted k-meshes.", "BoltzTraP2 interpolated the bands from 380 k-points that symmetry leaves distinct, and misses further points near the edges by about 3 meV. The crystal's lattice planes lie up to 22.1 Å apart, so each k-point near a band edge was put on a line of 16 across the zone, at right angles to those planes. As a check, the sums were repeated with lines of half as many, and with a Fourier series that is smoother from one line to the next, each time with other random shifts. That changes the given tables of Seebeck coefficients and conductivities by 4% or less, with a coefficient's size taken as at least 86 μV/K and at most 500.", "The undoped crystal's own electrons and holes change the coefficient by 10 μV/K or more up to 10¹⁸ per cm³ at 900 K, and the second set's often at heavier doping and lower temperature too. Those values hang on the gap, and on giving electrons and holes the same relaxation time.", "The undoped values hang on the gap, and the coefficient above all on the assumption that electrons and holes have the same relaxation time. At 600 and 900 K the two sets disagree even in its sign, so the bands alone don't settle it. At 600 K they hold only for a perfect crystal, since a real one's defects can outnumber so few carriers. At 300 K so few carriers cross the gap that they aren't given.", "The remaining notes are on the crystal's structure and ground state.", "The crystal lies 42 meV per atom above another structure of this formula, one from the Materials Project in space group Pmn2_1."]}, "run_times": {"this_property": ["r²SCAN single point, 2 runs (9 atoms): 8 s (49 k-points) and 22 s (242 k-points) on 4 vCPUs (AMD EPYC).", "r²SCAN single point with band energies, 3 runs (9 atoms, 49 k-points): from 12 s (bands at 14 k-points) to 23 s (bands at 39 k-points) on 4 vCPUs (AMD EPYC), summing to 49 s.", "r²SCAN+SOC single point with band energies, 4 runs (9 atoms, 49 k-points): from 10 s (bands at 32 k-points) to 48 s (bands at 81 k-points) on 16 vCPUs, summing to 99 s.", "r²SCAN+SOC single point with band energies (9 atoms, 49 k-points, bands at 5 k-points): 23 s on 4 vCPUs (Intel Xeon).", "Gaussian-process model of a hybrid's correction to the bands, 3 runs: 1 to 3 s each on 4 vCPUs (Intel Xeon), summing to 5 s.", "HSE06+SOC single point with band energies, 3 runs (9 atoms, 25 k-points, light settings): from 79 s (bands at 9 k-points) to 7.4 min (bands at 12 k-points) on 16 vCPUs, summing to 11 min.", "r²SCAN+SOC single point with band energies, 3 runs (9 atoms, 49 k-points, bands at 84 k-points): 61 to 72 s each on 16 vCPUs (Intel Xeon), summing to 3.4 min.", "BoltzTraP2, band interpolation and Boltzmann transport, 3 runs (9 atoms, 22 bands): from 17 s (212 irreducible k-points) to 42 s (380 irreducible k-points) on 4 vCPUs (AMD EPYC), summing to 96 s.", "Together these used 4.4 vCPU-hours."]}}